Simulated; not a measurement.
{"formula": "Sc3MgGa12", "space_group": "P4/mmm", "property": "relaxed structure and formation energy", "method": {"name": "r²SCAN", "program": "dft", "known_error": "On alloys and other crystals with few anions or none in our tests, it missed measured formation enthalpies by 0.05 eV per atom and volumes by 1.5% on average. Its competing phases and elements may have used any of our builds. Put on one zero, their energies agreed within 0.13 meV per atom in nine of ten, but about one magnetic run in fifty ended in another state."}, "notes": ["A learned potential took the relaxation's first steps, and DFT finished it. No distortion of lower symmetry was looked for, except any that an order of spins or orbitals brings, so the crystal may be unstable against one.", "The hull is built from a list of measured and predicted phases of these elements, in the same method. Most of those were relaxed by a learned potential and then loosely by DFT, which in a few left the potential's cell as it was.", "In our tests the cohesive energies of 22 transition metals missed by 0.4 eV per atom on average, and a compound carries its elements' errors in proportion.", "The states at the Fermi level are averaged over about 0.1 eV.", "A label such as Sc1 counts that element's sites, in the structure's order.", "The formation energy is relative to hcp Sc (ferromagnetic in r²SCAN, unlike the real metal; the moments lower that metal by about 40 meV per Sc atom), hcp Mg and α-Ga.", "Our list of phases has no other structure of this formula, so none was compared."], "values": {"formation_energy_eV_per_atom": -0.381, "energy_above_hull_meV_per_atom": 34, "cohesive_energy_eV_per_atom": 3.37, "band_gap_eV": 0.0, "states_at_fermi_level_per_eV_per_atom": 0.43, "unenhanced_sommerfeld_coefficient_mJ_per_K2_per_mol_of_atoms": 1.0, "density_g_per_cm3": 6.05, "volume_Å3_per_atom": 17.1, "magnetic_order": "none", "dimensions_of_bonding": 3, "is_polar": false, "nearest_neighbours_Å": {"Ga–Ga": 2.87, "Sc–Ga": 2.88, "Mg–Ga": 2.89}, "neighbours": {"Sc1 and Sc2": "12 Ga at 2.88 to 2.92 Å [cuboctahedron]", "Mg": "12 Ga at 2.89 Å [cuboctahedron]", "Ga1, Ga3 and Ga4": "8 Ga at 2.87 to 2.93 Å and 4 Sc at 2.88 to 2.89 Å [cuboctahedron]", "Ga2": "4 Mg at 2.89 Å and 8 Ga at 2.89 Å [cuboctahedron]", "Ga5": "8 Ga (6 at 2.89 and 2 at 2.93 Å), 2 Mg at 2.89 Å and 2 Sc at 2.92 Å [cuboctahedron]"}, "lowest_mixture_of_other_formulas": [{"formula": "ScGa3", "space_group": "Pm-3m", "share_of_atoms": 0.75, "formation_energy_eV_per_atom": -0.513, "structure_is_from": "the Materials Project"}, {"formula": "Mg2Ga5", "space_group": "I4/mmm", "share_of_atoms": 0.219, "formation_energy_eV_per_atom": -0.137, "structure_is_from": "the Materials Project"}, {"formula": "Ga", "share_of_atoms": 0.031}], "energy_above_that_mixture_meV_per_atom": 34}, "structure": {"cell": {"a": 4.084, "c": 16.398}, "sites": [["Sc", "1a", 0, 0, 0], ["Sc", "2g", 0, 0, 0.248], ["Mg", "1b", 0, 0, 0.5], ["Ga", "1c", 0.5, 0.5, 0], ["Ga", "1d", 0.5, 0.5, 0.5], ["Ga", "2h", 0.5, 0.5, 0.2473], ["Ga", "4i", 0, 0.5, 0.1242], ["Ga", "4i", 0, 0.5, 0.3751]], "relaxed_in": "r²SCAN", "before_relaxation": {"source": "a calculated one from the Alexandria database", "space_group": "P4/mmm", "cell": {"a": 4.141, "c": 16.567}, "sites": [["Sc", "1a", 0, 0, 0], ["Sc", "2g", 0, 0, 0.2467], ["Mg", "1b", 0, 0, 0.5], ["Ga", "1c", 0.5, 0.5, 0], ["Ga", "1d", 0.5, 0.5, 0.5], ["Ga", "2h", 0.5, 0.5, 0.2478], ["Ga", "4i", 0, 0.5, 0.1245], ["Ga", "4i", 0, 0.5, 0.3746]]}}, "notes_on_the_results": {"notes": ["The relaxed crystal is itself among the listed phases, one from Alexandria.", "No lower state came from starting with parallel or opposed spins."]}, "run_times": {"relaxation_and_ground_state": ["The learned potential PET-MAD, first guess at the structure, which DFT may not use (16 atoms): 10 s on 4 vCPUs (Intel Xeon).", "r²SCAN single point, 5 runs (16 atoms): from 14 s (144 k-points, light settings) to 46 s (144 k-points, spin-polarised, light settings) on 4 vCPUs (Intel Xeon), summing to 2.3 min.", "r²SCAN single point, 5 runs: from 11 s to 18 s (both of those: 32 atoms, 72 k-points, spin-polarised, light settings) on 16 vCPUs, summing to 79 s.", "r²SCAN relaxation (16 atoms, 243 k-points, 5 steps): 15 s on 16 vCPUs (Intel Xeon).", "r²SCAN single point with band energies (16 atoms, 196 k-points, bands at 103 k-points): 26 s on 16 vCPUs (Intel Xeon).", "Together these used 42 vCPU-minutes."]}}